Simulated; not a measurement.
{"formula": "Ti4O7", "space_group": "P-1", "property": "relaxed structure and ground state", "method": {"name": "PBEsol", "program": "VASP 6.6.1", "in_general": "The crystal is relaxed with density functional theory in VASP, a plane-wave PAW code, using PBEsol, a GGA functional, with spin. DFT starts from a learned potential's guess (PET-MAD or PET-OMat) where that lies near the starting structure, and from the starting structure too where the guess goes far. A few collinear magnetic orders are tried wherever a moment survives, and the relaxation keeps the starting symmetry unless such an order lowers it. All this is at 0 K, for perfectly ordered crystals, without zero-point energy, spin–orbit coupling, a Hubbard U or long-range dispersion forces. VASP gives the energies, forces and stresses, and our own optimiser moves the atoms and the cell, with the stress corrected for the finite cutoff.", "caveats": ["The ground state's runs didn't search the filling of the open d or f shell, so a state of lower energy, perhaps with a gap, may have been missed."]}, "structure": {"cell": {"a": 5.559, "b": 6.862, "c": 7.096, "alpha": 64.11, "beta": 71.15, "gamma": 75.18}, "sites": [["Ti", "2i", 0.1833, 0.0951, 0.2649], ["Ti", "2i", 0.1857, 0.097, 0.7611], ["Ti", "2i", 0.2848, 0.6239, 0.5927], ["Ti", "2i", 0.2842, 0.6338, 0.0831], ["O", "2i", 0.025, 0.1742, 0.5189], ["O", "2i", 0.085, 0.3861, 0.767], ["O", "2i", 0.1731, 0.779, 0.7978], ["O", "2i", 0.2059, 0.947, 0.0675], ["O", "2i", 0.3534, 0.3371, 0.0875], ["O", "2i", 0.3887, 0.5349, 0.3474], ["O", "2i", 0.465, 0.8955, 0.3728]], "relaxed_in": "PBEsol", "starting_structure": "a measured one from the Crystallography Open Database", "before_relaxation": {"space_group": "P-1", "cell": {"a": 5.594, "b": 6.913, "c": 7.13, "alpha": 64.09, "beta": 70.98, "gamma": 75.32}, "sites": [["Ti", "2i", 0.1813, 0.0987, 0.2582], ["Ti", "2i", 0.1875, 0.1005, 0.7573], ["Ti", "2i", 0.2826, 0.6281, 0.5915], ["Ti", "2i", 0.2828, 0.6319, 0.0892], ["O", "2i", 0.0271, 0.1692, 0.5218], ["O", "2i", 0.0862, 0.3862, 0.7631], ["O", "2i", 0.1762, 0.7792, 0.8001], ["O", "2i", 0.2091, 0.9468, 0.0622], ["O", "2i", 0.3536, 0.3404, 0.083], ["O", "2i", 0.3915, 0.5318, 0.3456], ["O", "2i", 0.4602, 0.8956, 0.373]]}}, "values": {"volume_Å3_per_atom": 10.38, "density_g_per_cm3": 4.41, "formation_energy_eV_per_atom": -3.081, "band_gap_eV": 0.0, "magnetic_order": "ferromagnetic", "net_spin_moment_μB_per_formula_unit": 0.69, "largest_atomic_spin_moment_μB": 0.21}, "measured": ["Measured at an unlisted temperature: a = 5.594 Å, b = 6.913 Å, c = 7.130 Å, α = 64.09°, β = 70.98° and γ = 75.32° (Hodeau and Marezio, Journal of Solid State Chemistry, 1979; COD 1008049). The relaxed volume is 1.8% smaller. In the measured cell, the relaxed fractional coordinates put every atom within 0.05 Å of its measured place."], "notes_on_the_results": {"notes": ["Relaxed Ti₄O₇: space group P-1, 22 atoms in the primitive cell, 10.38 Å³ per atom, 4.41 g/cm³", "Neighbours: Ti1, Ti2, Ti3 and Ti4 have 6 O at 1.86 to 2.15 Å [TiO₆ octahedron, uneven bonds, angles 77 to 104°]. O1, O3 and O4 have 4 Ti at 1.98 to 2.15 Å. O2, O5, O6 and O7 have 3 Ti at 1.86 to 2.08 Å. The shortest Ti–Ti distance is 2.80 Å.", "Formation energy: −3.081 eV per atom, from ω-Ti (space group P6/mmm; PBEsol puts this form 14 meV per atom lower than hcp Ti) and O₂ molecules.", "Magnetism: undecided, since the lowest states are too close to rank with confidence. One has no moments, and the results here are for another, which is ferromagnetic, with a net moment of 0.69 μB per formula unit (μ₀M = 0.070 T). The moments within atomic spheres, whose radii are about 0.4 of each atom's shortest bond and so grow with it, are Ti1 0.05, Ti2 0.05, Ti3 0.15, Ti4 0.21 μB.", "This is the lowest state found from ten collinear starts. On the structure relaxed from parallel spins, rougher runs with fewer k-points give the states these energies in meV per magnetic atom, by the share of Ti4–Ti4 pairs that are opposed: parallel, 0; all at 5.46 Å, +3.1; no moments, +5.5. With each relaxed and with the full k-points, the best other state lies 1.6 meV per magnetic atom higher. The atoms that count as magnetic here are half of the Ti.", "Band gap (PBEsol): none, so it is a metal. The density of states at the Fermi level, averaged over about 0.1 eV, is 0.49 per eV per atom. Its spin polarisation is 27%, in favour of the majority spin."]}, "run_times": {"this_calculation": ["The learned potential PET-MAD, first guess at the structure, which DFT may not use (22 atoms): 12 s on 4 vCPUs (AMD EPYC).", "VASP, PBEsol single point, 15 runs: from 81 s (22 atoms, 24 k-points, spin-polarised, light settings) to 54 min (44 atoms, 120 k-points, spin-polarised) on 32 vCPUs, summing to 2.4 h.", "The learned potential PET-OMat, finite-difference Hessian to precondition DFT's relaxation, 2 runs (22 atoms): 14 to 18 s each on 4 vCPUs (AMD EPYC).", "VASP, PBEsol relaxation, 2 runs (22 atoms, 100 k-points, 5 steps): 12 min and 18 min (spin-polarised) on 32 vCPUs.", "VASP, PBEsol single point with band energies (22 atoms, 240 k-points, bands at 294 k-points, spin-polarised): 44 min on 32 vCPUs (AMD EPYC).", "Together these used 115 vCPU-hours."]}}